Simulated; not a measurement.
{"formula": "La2SnO2S3", "space_group": "Pnma", "property": "electronic permittivity and Born charges", "method": {"name": "HSE06 perturbation theory, with the ions held, on the structure from r²SCAN", "program": "dft", "known_error": "In our tests of HSE06 on 19 crystals without moments, the electronic permittivity was typically 2% from the measured one, and at worst 35% too low."}, "notes": ["Those differ slightly, which adds to the error of any difference between the runs, and can by itself fail a check.", "The indices and the reflectance, at normal incidence, hold well below the gap and above the vibrations, and the polarisability is by Clausius and Mossotti's relation. A single permittivity is a mean over directions, and the single index and the reflectance follow from the mean electronic permittivity. The principal indices are listed lowest first, and the birefringence is their spread.", "Tensors have x along a and y in the plane of a and b, and a Born tensor is that of the atom at its site's listed position, with a row for each direction of the field. An element's sites are numbered in the structure's order.", "The structure's stability wasn't tested in HSE06.", "The values leave out spin–orbit coupling.", "The remaining notes are on the crystal's structure and ground state.", "The gap in r²SCAN is typically 20 to 30% too narrow, by our tests."], "caution": "Some of these results are doubtful; see the notes after them.", "structure": {"cell": {"a": 5.895, "b": 19.171, "c": 5.882}, "sites": [["La", "8d", 0.2479, 0.063, 0.0019], ["Sn", "4c", 0.3462, 0.25, 0.4294], ["O", "8d", 0.0007, 0.0004, 0.7487], ["S", "4c", 0.2573, 0.25, 0.0186], ["S", "8d", 0.2437, 0.1339, 0.5128]], "relaxed_in": "r²SCAN", "starting_structure": "a calculated one from the Materials Project"}, "values": {"electronic_permittivity": 5.43, "refractive_index": 2.33, "principal_refractive_indices": [2.271, 2.33, 2.388], "birefringence": 0.117, "reflectance_below_the_gap": 0.16, "electronic_polarisability_Å3_per_formula_unit": 23.7, "electronic_permittivity_tensor": [[5.43, 0, 0], [0, 5.7, 0], [0, 0, 5.16]], "born_charges_e": [{"site": "La", "mean": 4.41, "tensor": [[4.41, -0.12, 0], [0.03, 4.4, -0.12], [0.03, 0.12, 4.41]]}, {"site": "Sn", "mean": 3.12, "tensor": [[3.49, 0, 0.59], [0, 2.91, 0], [-0.21, 0, 2.95]]}, {"site": "O", "mean": -3.1, "tensor": [[-3.06, 0.01, 0.01], [-0.02, -3.2, 0], [0.08, 0.01, -3.05]]}, {"site": "S1", "mean": -1.9, "tensor": [[-2.4, 0, -0.37], [0, -1.3, 0], [-0.39, 0, -2.01]]}, {"site": "S2", "mean": -1.91, "tensor": [[-1.9, -0.14, -0.03], [-0.14, -2.0, 0.12], [0.09, 0.35, -1.84]]}]}, "ground_state": {"method": "r²SCAN", "program": "dft", "energy_above_hull_meV_per_atom": 0, "magnetic_order": "none"}, "notes_on_the_results": {"notes": ["The field's k-mesh was a little too coarse. So HSE06's response is corrected by two thirds of the change that r²SCAN shows from that mesh to a converged one, since HSE06's electronic permittivity changed by about that share in our tests. Uncorrected, the mean electronic permittivity is 5.38."]}, "run_times": {"this_property": ["HSE06 single point (32 atoms, 9 k-points): 35 s on 16 vCPUs (AMD EPYC).", "HSE06 DFPT permittivity and Born charges with their ground state (32 atoms, 9 k-points): 27 min on 32 vCPUs (AMD EPYC).", "r²SCAN DFPT permittivity and Born charges with their ground state (32 atoms, 9 k-points): 3.1 min on 16 vCPUs (AMD EPYC).", "r²SCAN DFPT permittivity and Born charges with their ground state (32 atoms, 24 k-points, further k-points of its own for the field's response): 76 s on 16 vCPUs (AMD EPYC).", "Together these used 16 vCPU-hours."]}}